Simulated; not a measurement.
{"formula": "Cs2MnNbSe4", "space_group": "Fddd", "property": "electric field gradients and quadrupole couplings", "method": {"name": "r²SCAN+rVV10", "program": "dft", "known_error": "In our tests on 74 crystals, none a known magnet or with a U, 83 quadrupole couplings lay typically 10% from the measured ones, but small ones can be far off, and in four salts with nearly degenerate d orbitals Fe's Mössbauer splittings were mostly 1.6 to 3 times too large."}, "notes": ["The gradients are for atoms at rest. Vzz is the tensor's principal value of largest size. A coupling is the size of eQVzz/h, for the isotope's tabulated quadrupole moment Q (Stone, IAEA, INDC(NDS)-0833, 2021).", "The gradients are those of the magnetic state, whose order, uneven filling of the orbitals or slight distortion can give a site a gradient or an asymmetry that the structure's symmetry forbids. Where it makes a site's atoms differ, the largest is given. An NQR line leaves out the hyperfine field of that order, which would split it.", "The remaining notes are on the crystal's structure and ground state.", "Without a U, the gap in r²SCAN+rVV10 of a compound with moments on an open d shell can be several times too narrow.", "r²SCAN+rVV10 can choose the wrong magnetic order, or give one to a crystal that really has none."], "caution": "The crystal's structure or ground state is in some doubt; see the notes after the results.", "structure": {"origin_choice": 2, "cell": {"a": 5.864, "b": 14.604, "c": 25.425}, "sites": [["Cs", "16g", 0.125, 0.125, 0.4468], ["Mn", "8a", 0.125, 0.125, 0.125], ["Nb", "8b", 0.125, 0.125, 0.625], ["Se", "32h", 0.116, 0.2771, 0.9302]], "relaxed_in": "r²SCAN+rVV10", "starting_structure": "a calculated one from the Alexandria database"}, "values": {"sites": {"Cs": {"Vzz_1e21_V_per_m2": -2.13, "asymmetry": 0.7, "isotope": "133Cs", "quadrupole_coupling_size_MHz": 0.177, "highest_NQR_line_MHz": 0.036}, "Mn": {"Vzz_1e21_V_per_m2": -4.11, "asymmetry": 0.07, "isotope": "55Mn", "quadrupole_coupling_size_MHz": 32.8, "highest_NQR_line_MHz": 9.83}, "Nb": {"Vzz_1e21_V_per_m2": -9.66, "asymmetry": 0.22, "Vzz_axis": "along a", "isotope": "93Nb", "quadrupole_coupling_size_MHz": 74.7, "highest_NQR_line_MHz": 12.4}, "Se": {"Vzz_1e21_V_per_m2": 2.05, "asymmetry": 0.33}}}, "ground_state": {"method": "r²SCAN+rVV10", "program": "dft", "energy_above_hull_meV_per_atom": 72, "magnetic_order": "ferrimagnetic", "kind_of_order_is_decided_in_this_method": false}, "notes_on_the_results": {"notes": ["By Löwdin's projections, Nb's d orbitals hold 4.07 electrons, and dxy + dx²−y² − (dxz + dyz)/2 − dz² is −0.48, with z along the axis of Vzz. These counts move charge from anions to cations, so they compare only between sites with like neighbours, and to about 0.03 electron. A positive imbalance makes Vzz more positive, but uneven p orbitals, which aren't counted, often outweigh it.", "The remaining notes are on the crystal's structure and ground state.", "The magnetic order is undecided, since the lowest states are too close to rank with confidence.", "The gap depends on the order: in r²SCAN+rVV10 and on the same k-points, another state, with opposed spins and no net moment, has a gap that is 0.08 eV wider."]}, "run_times": {"this_property": ["r²SCAN+rVV10 single point with electric field gradients (16 atoms, 120 k-points, spin-polarised): 41 s on 16 vCPUs (AMD EPYC).", "r²SCAN+rVV10 single point (16 atoms, 120 k-points, spin-polarised): 70 s on 16 vCPUs (Intel Xeon).", "Together these used 30 vCPU-minutes."]}}